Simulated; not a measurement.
{"formula": "Li4TlBr5", "space_group": "P3m1", "property": "Bader charges", "method": {"name": "r²SCAN+rVV10, with Bader's analysis of the density", "program": "our DFT code", "known_error": "In our tests on over 100 crystals, our DFT code's and VASP's mean charges of an element differed by 0.01 e in the median, and by about 0.3 e at most, in perchlorates, where our DFT code's match a calculation with all the electrons."}, "notes": ["Sites are numbered by element in the order of the structure's list, and are given only where an element's atoms differ by 0.05 e or more.", "A Bader charge is not an oxidation state: in a salt it's usually smaller, and in an alloy it also counts how the atoms share the space.", "Our own script averages the atoms' charges, and gives any maximum of the density on a bond between two like atoms of a non-metal or metalloid to those atoms.", "The values leave out spin–orbit coupling.", "The remaining notes are on the crystal's structure and ground state.", "Without spin–orbit coupling, the gap in r²SCAN+rVV10 of a halide of Tl or Pb is typically about 10% too narrow.", "With spin–orbit coupling a gap in r²SCAN+rVV10 is usually too narrow, so it needn't be nearer the real one than the gap without."], "structure": {"cell": {"a": 4.16, "c": 36.925}, "sites": [["Li", "1a", 0, 0, 0], ["Li", "1a", 0, 0, 0.1773], ["Li", "1a", 0, 0, 0.3551], ["Li", "1a", 0, 0, 0.5326], ["Li", "1a", 0, 0, 0.7664], ["Li", "1b", "1/3", "2/3", 0.0884], ["Li", "1b", "1/3", "2/3", 0.2662], ["Li", "1b", "1/3", "2/3", 0.444], ["Tl", "1b", "1/3", "2/3", 0.6458], ["Tl", "1b", "1/3", "2/3", 0.8792], ["Br", "1a", 0, 0, 0.1086], ["Br", "1a", 0, 0, 0.2864], ["Br", "1a", 0, 0, 0.4641], ["Br", "1a", 0, 0, 0.6973], ["Br", "1a", 0, 0, 0.9307], ["Br", "1b", "1/3", "2/3", 0.0197], ["Br", "1b", "1/3", "2/3", 0.1975], ["Br", "1b", "1/3", "2/3", 0.3753], ["Br", "1b", "1/3", "2/3", 0.5544], ["Br", "1b", "1/3", "2/3", 0.7878]], "relaxed_in": "r²SCAN+rVV10", "starting_structure": "a calculated one from the Alexandria database"}, "values": {"mean_charges_e": {"Li": 0.9, "Tl": 0.63, "Br": -0.84}, "charges_of_unlike_sites_e": {"Br1": -0.9, "Br2": -0.9, "Br3": -0.9, "Br4": -0.66, "Br5": -0.66, "Br6": -0.89, "Br7": -0.9, "Br8": -0.9, "Br9": -0.87, "Br10": -0.87}, "mean_basin_volumes_Å3": {"Li": 3.9, "Tl": 36.7, "Br": 44.5}}, "ground_state": {"method": "r²SCAN+rVV10", "program": "our DFT code", "energy_above_hull_meV_per_atom": 60, "magnetic_order": "none"}, "run_times": {"this_property": ["Our DFT code, r²SCAN+rVV10 single point with Bader charges (20 atoms, 81 k-points): 16 s on 16 vCPUs (Intel Xeon)."]}}